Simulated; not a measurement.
{"title": "On amorphous SiO₂ with 1.4 free OH per nm², Htfac hands one tfac to one Si atom, while the rest of it bonds to an O atom", "sort": "barrier of a ligand's transfer to an oxide", "process": "A model of a step in thermal atomic layer etching. Materials and reagents are varied systematically, so this pair needn't be a known or workable etch.", "equation": "O* + Htfac → O–H* + tfac*", "notation": "A star marks what is bound to the surface. Each gas is the one written molecule, though some would condense or form dimers, as those of Al and Ga do strongly. tfac is trifluoroacetylacetonate.", "surface": "amorphous SiO₂ with 1.4 free OH per nm². The reacting atom is one of the top Si atoms, chosen for its low coordination. It starts with 4 O as neighbours. Only paths that hand the ligand to that atom were searched.", "series": [{"series": "On oxides, Htfac hands one tfac to a metal atom, while the rest of it bonds to an O atom", "what_changes": "the surface", "here": "amorphous SiO₂ with 1.4 free OH per nm²"}, {"series": "On amorphous SiO₂ with 1.4 free OH per nm², HL hands one L to one Si atom, while the rest of it bonds to an O atom", "what_changes": "the ligand L", "here": "tfac"}], "method": {"slab": "The slab was cut from a glass that the learned potential PET-MAD-S 1.6 quenched from the melt, and that r²SCAN+rVV10 relaxed to zero stress. Its lower part is held, and the cut bonds there are capped with H or OH. That potential chose which silanols to condense, and annealed the top, and r²SCAN+rVV10 then chose among several forms. For this record DFT relaxed all but the 34 held atoms of the slab's 95 (Si₂₉H₈O₅₈), in a periodic cell of 12.05 by 12.04 Å at 91° (1.45 nm²) that is 27.5 Å high.", "dft": "Plane-wave PAW DFT, with a cutoff of 570 eV (around which the plane waves fade out), the Γ point alone, Gaussian smearing of 0.02 eV and a dipole correction. Each gas is one molecule in a box, at the same cutoff. Structures were converged on r²SCAN+rVV10's own forces, to 0.03 eV/Å unless a doubt says otherwise, by our optimiser, in which a learned potential only chooses the next point. Each energy is then a single point with a search for lower electronic states, magnetic ones included. The values in HSE06-D3(BJ), rev-vdW-DF2, RPBE and ωB97M-V are such single points on r²SCAN+rVV10's structures, and not those methods' own minima or saddles. RPBE has no dispersion term, so can put a state that dispersion binds, as it does a large adsorbed molecule, far too high.", "search": "Paths were searched with the potential PET-MAD (PET-MAD-S 1.6, learned from r²SCAN without spin), with D3(BJ) added. From 8 choices of reacting atoms it relaxed 224 poses with the bonds half made, tried to climb from 32 of them to saddles, and drove the bonds from 20 other starts, and found 27 paths, repeats included. The choices were of these sorts: H goes to a terminal O of the same Si atom; H goes to a bridging O of the same Si atom. 3 of the lowest paths were then tried in DFT. The record gives one that runs downhill from the gas if there is one, and otherwise the lowest, preferring those without side reactions. Each saddle has a negative curvature in DFT, and was followed down on both sides. A lower path, or another reaction altogether, may exist. Any barrier between the gas and the path's start wasn't searched for in DFT. DFT relaxed the adsorbed complex from a given start, which was adapted from a like gas's structure on this face.", "zero_point_terms": "They are harmonic, from the vibrations of 12 atoms at and around the reacting bonds, with all the others held. None is given for a value whose free molecule isn't wholly among those atoms.", "warnings": "The optimiser's points go through the program's interface for dynamics, which can warn of a trajectory's energy whenever the search jumps to an unrelated structure. A real change of electronic state at a given structure shows against its single point, and is then listed as a doubt."}, "known_errors": ["This sort of step hasn't been checked against measurements on surfaces.", "A search with twice the effort and another seed led DFT to a highest saddle or a product over 0.1 eV lower in 8 of 28 repeated cases (by up to 1.19 eV), and to another sort of outcome in 3. On bare oxides alone, it found a lower one in 4 of 7. A finer k-mesh changed 14 cases' energies by 0.003 eV on average (0.4% of their mean size), and by at most 0.01.", "Molecules and crystals passed our check of the changes between like cases, against measured or tabulated enthalpies, which include the vibrations that these energies lack. r²SCAN+rVV10's mean errors, with their shares of the enthalpies' mean size, were 0.17 eV (5%) for 19 sublimations of halides, 0.10 eV (9%) for 13 gaseous dimers and adducts, 0.31 eV (33%) for 9 gas reactions that each exchange two to four F for Cl (half of it from InF₃ alone) and 0.33 eV (35%) for 4 reactions that form gaseous acetylacetonates. In the first two groups its values mostly lie above the enthalpies. On r²SCAN+rVV10's structures the four shares were 4, 8, 50 and 52% in HSE06-D3(BJ); 11, 10, 39 and 46% in rev-vdW-DF2; 43, 42, 41 and 53% in RPBE; 4, 5, 35 and 24% in ωB97M-V.", "Energies are electronic ones, extrapolated to no smearing, with no zero-point, thermal or entropy terms and no spin–orbit coupling. They hold for this slab and coverage, and the slab's size wasn't varied for this case."], "doubts": ["This is one patch of 1.5 nm² of one glass, whose sites differ from each other and from other patches'. It has strained small rings, and hollows about 5 Å deep. Its two silanols are a vicinal pair, with no hydrogen bond. One top Si is strongly flattened, and may be unusually reactive.", "The reacting Si is in a strained three-membered ring, so it's probably more reactive than most of a silica surface.", "Some of these results are doubtful; see the notes after them."], "reacting_bonds": {"site_and_mechanism": "H goes to a bridging O of the same Si atom", "bonds_to_form": ["O97–Si79", "H96–O80"], "bonds_to_break": ["H96–O106"], "bonds_free_to_break_or_stay": ["O80–Si79"]}, "outcome": "One saddle was found on the path.", "values": [{"quantity": "barrier", "definition": "The energy of the saddle less that of the adsorbed complex. The path itself starts 0.88 eV above the latter, and no barrier between those two was calculated.", "eV": {"r²SCAN+rVV10": 1.53, "HSE06-D3(BJ)": 1.48, "rev-vdW-DF2": 1.46, "RPBE": 1.11, "ωB97M-V": 1.49}, "agreement": "The slab's 4 methods with dispersion span 0.07 eV, or 5% of r²SCAN+rVV10's value.", "zero_point_term_to_add_eV": {"r²SCAN+rVV10": 0.01}}, {"quantity": "saddle's energy from the gas", "definition": "The energy of the saddle less that of the reactants apart. It's negative where the saddle lies below the gas's level.", "eV": {"r²SCAN+rVV10": 0.08, "HSE06-D3(BJ)": 0.12, "rev-vdW-DF2": 0.22, "RPBE": 1.18, "ωB97M-V": 0.03}, "agreement": "The slab's 4 methods with dispersion agree on the sign, and span 0.19 eV. RPBE, without dispersion, has the same sign as r²SCAN+rVV10."}, {"quantity": "reverse barrier", "definition": "The energy of the saddle less that of the path's end.", "eV": {"r²SCAN+rVV10": 1.49, "HSE06-D3(BJ)": 1.53, "rev-vdW-DF2": 1.33, "RPBE": 1.21, "ωB97M-V": 1.51}, "agreement": "The slab's 4 methods with dispersion span 0.20 eV, or 13% of r²SCAN+rVV10's value.", "zero_point_term_to_add_eV": {"r²SCAN+rVV10": -0.04}}, {"quantity": "largest rise", "definition": "Each method's own largest rise from one state to a later one, between the reactants and the products, among the states that it calculated. In r²SCAN+rVV10 it's from the adsorbed complex to the saddle.", "eV": {"r²SCAN+rVV10": 1.53, "HSE06-D3(BJ)": 1.48, "rev-vdW-DF2": 1.46, "RPBE": 1.18, "ωB97M-V": 1.49}, "agreement": "The slab's 4 methods with dispersion span 0.07 eV, or 5% of r²SCAN+rVV10's value.", "zero_point_term_to_add_eV": {"r²SCAN+rVV10": 0.01}}, {"quantity": "adsorption energy", "definition": "The energy of the adsorbed complex less that of the reactants apart. It's negative where the gas binds, before it reacts. Only places near the reacting sites were searched.", "eV": {"r²SCAN+rVV10": -1.45, "HSE06-D3(BJ)": -1.36, "rev-vdW-DF2": -1.24, "RPBE": 0.08, "ωB97M-V": -1.46}, "agreement": "The slab's 4 methods with dispersion agree on the sign, and span 0.22 eV, or 15% of r²SCAN+rVV10's value. RPBE, without dispersion, has the opposite sign to r²SCAN+rVV10."}, {"quantity": "reaction energy", "definition": "The energy of the path's end less that of the reactants apart. It's negative where the step releases energy. The product is the minimum in which this path ends, and may not be the lowest.", "eV": {"r²SCAN+rVV10": -1.41, "HSE06-D3(BJ)": -1.41, "rev-vdW-DF2": -1.11, "RPBE": -0.03, "ωB97M-V": -1.47}, "agreement": "The slab's 4 methods with dispersion agree on the sign, and span 0.36 eV, or 26% of r²SCAN+rVV10's value."}, {"quantity": "reaction energy once the surface has settled", "definition": "The same equation's energy, with the surface after in the lowest form that a separate search found for the ligand on that atom. It was relaxed by DFT, at a cutoff of 570 eV throughout, and no path to it was calculated. This record's doubts don't cover that form. The surface's own O may have changed sites or bonds in it.", "eV": {"r²SCAN+rVV10": -2.35, "rev-vdW-DF2": -1.97, "RPBE": -0.6, "HSE06-D3(BJ)": -2.3, "ωB97M-V": -2.31}, "agreement": "The slab's 4 methods with dispersion agree on the sign, and span 0.38 eV, or 16% of r²SCAN+rVV10's value. RPBE, without dispersion, has the same sign as r²SCAN+rVV10."}], "notes": ["No rate is given, since the barrier or the vibrations that were calculated don't support one."], "states": {"about": "All of these are r²SCAN+rVV10's, unless a key names another method. An atom's number is its place in the cell, and a bonded neighbour is any atom within about 1.3 times the sum of the covalent radii, which at a saddle can be a mere contact. Energies count from the surface before the step, with any arriving gas far away. An imaginary wavenumber is from DFT's curvature along a direction that the optimiser's model gave, so its size is a lower limit. Stiff vibrations are the harmonic ones above 1300 cm⁻¹, of the atoms around the reacting bonds alone. A slab's gap and edges are those of the whole thin slab at its k-points, surface states and underside included, so they aren't the material's own. Where a molecule has no bound empty level, its LUMO is a state of its box. The dipole is the whole cell's, and is positive where its positive end is on top.", "in_order": [{"state": "the surface before the step", "is": "a minimum", "lengths_Å": {"O80–Si79": 1.67}, "stiff_vibrations_per_cm": [3892], "bonded_neighbours_Å": {"Si79": "O94 1.62, O70 1.62, O68 1.65, O80 1.67", "O80": "Si75 1.67, Si79 1.67"}, "bader_charges_e": {"Si79": 3.34, "O80": -1.67}, "gap_eV": {"r²SCAN+rVV10": 5.78, "HSE06-D3(BJ)": 6.88}, "band_edges_from_the_vacuum_eV": {"r²SCAN+rVV10": {"highest_filled": -7.85, "lowest_empty": -2.07}, "HSE06-D3(BJ)": {"highest_filled": -8.77, "lowest_empty": -1.89}}, "dipole_e_Å": -0.31}, {"state": "the arriving gas", "is": "a molecule of C₅H₅O₂F₃", "lengths_Å": {"H96–O106": 1.02}, "stiff_vibrations_per_cm": [1361, 1567, 1639, 2763], "bonded_neighbours_Å": {"H96": "O106 1.02", "O97": "C98 1.24", "O106": "H96 1.02, C104 1.31"}, "bader_charges_e": {"H96": 0.65, "O97": -1.16, "O106": -1.19}, "homo_lumo_gap_eV": {"r²SCAN+rVV10": 3.8, "HSE06-D3(BJ)": 4.66}}, {"state": "the adsorbed complex", "is": "a minimum off the path, the lowest that was found with the gas whole, which may lie at another site", "energy_eV": -1.45, "lengths_Å": {"H96–O106": 1.06, "O97–Si71": 1.73, "H96–O65": 1.42}, "stiff_vibrations_per_cm": [1345, 1469, 1571, 2191, 3886], "bonded_neighbours_Å": {"O65": "Si47 1.62, Si71 1.79", "Si71": "O78 1.70, O90 1.73, O97 1.73, O66 1.73, O65 1.79", "H96": "O106 1.06", "O97": "C98 1.29, Si71 1.73", "O106": "H96 1.06, C104 1.27"}, "bader_charges_e": {"O65": -1.62, "Si71": 3.35, "H96": 0.67, "O97": -1.37, "O106": -1.2, "sum over the atoms from the gas": -0.04}, "gap_eV": {"r²SCAN+rVV10": 3.04, "HSE06-D3(BJ)": 4.28}, "dipole_e_Å": 0.0, "other_bonds_since_the_reactants": "Si71–O97 formed"}, {"state": "the path's start", "is": "a minimum", "energy_eV": -0.57, "lengths_Å": {"O97–Si79": 3.04, "H96–O80": 2.5, "H96–O106": 1.0, "O80–Si79": 1.67}}, {"state": "the saddle", "is": "a saddle", "energy_eV": 0.08, "lengths_Å": {"O97–Si79": 1.77, "H96–O80": 1.03, "H96–O106": 1.5, "O80–Si79": 2.07}, "angles_deg": {"O80–Si79–O97": 76, "O106–H96–O80": 166, "Si79–O80–H96": 101}, "imaginary_wavenumber_per_cm": 75, "stiff_vibrations_per_cm": [1388, 1452, 1632, 2604, 3867], "bonded_neighbours_Å": {"Si79": "O94 1.63, O70 1.65, O68 1.69, O97 1.77, O80 2.07", "O80": "H96 1.03, Si75 1.67, Si79 2.07", "H96": "O80 1.03", "O97": "C98 1.30, Si79 1.77", "O106": "C104 1.24"}, "bader_charges_e": {"Si79": 3.33, "O80": -1.53, "H96": 0.67, "O97": -1.38, "O106": -1.21, "sum over the atoms from the gas": -0.14}, "gap_eV": {"r²SCAN+rVV10": 3.73, "HSE06-D3(BJ)": 4.72}, "dipole_e_Å": -0.13}, {"state": "the path's end", "is": "a minimum", "energy_eV": -1.41, "lengths_Å": {"O97–Si79": 1.65, "H96–O80": 0.97, "H96–O106": 1.85, "O80–Si79": 4.07}, "stiff_vibrations_per_cm": [1440, 1651, 3493, 3557], "bonded_neighbours_Å": {"Si79": "O70 1.60, O94 1.60, O68 1.63, O97 1.65", "O80": "H96 0.97, Si75 1.60", "H96": "O80 0.97", "O97": "C98 1.32, Si79 1.65", "O106": "C104 1.23"}, "bader_charges_e": {"Si79": 3.35, "O80": -1.47, "H96": 0.64, "O97": -1.42, "O106": -1.2, "sum over the atoms from the gas": -0.19}, "gap_eV": {"r²SCAN+rVV10": 3.71, "HSE06-D3(BJ)": 4.96}, "dipole_e_Å": -0.22, "other_bonds_since_the_reactants": "O50–Si71 formed"}]}, "structures": {"about": "Positions in Å of the reacting groups and the atoms that hold them, with the vacuum along +z. The minima and saddles are r²SCAN+rVV10's. The slab is periodic in its plane, so two bonded atoms may be printed a cell apart.", "the path's start": "O68 11.74 6.10 13.35; O70 9.79 6.18 15.12; Si75 13.25 8.58 14.42; Si79 11.41 6.33 14.95; O80 12.13 7.79 15.36; O94 12.15 5.15 15.75; H96 10.76 8.16 17.42; O97 11.03 6.62 17.95; C98 9.87 6.35 18.31; C99 9.65 4.93 18.86; F100 8.36 4.58 18.90; F101 10.30 4.04 18.09; F102 10.15 4.84 20.10; C103 8.77 7.22 18.24; C104 8.93 8.47 17.67; C105 7.82 9.42 17.43; O106 10.10 8.90 17.26; H107 7.79 6.90 18.54; H108 8.07 10.40 17.85; H109 7.71 9.55 16.35; H110 6.89 9.06 17.85", "the saddle": "O68 11.79 6.27 13.54; O70 9.83 5.73 14.98; Si75 13.38 8.63 14.42; Si79 11.44 6.05 15.18; O80 12.45 7.82 15.54; O94 12.49 4.83 15.42; H96 11.74 8.34 16.08; O97 11.20 6.34 16.92; C98 10.14 6.44 17.67; C99 9.90 5.16 18.47; F100 8.80 5.21 19.22; F101 9.80 4.11 17.65; F102 10.94 4.93 19.29; C103 9.34 7.51 17.83; C104 9.52 8.79 17.17; C105 8.40 9.77 17.27; O106 10.54 9.10 16.53; H107 8.47 7.40 18.47; H108 8.75 10.78 17.06; H109 7.65 9.49 16.53; H110 7.91 9.73 18.25", "the path's end": "O68 11.62 5.87 13.31; O70 9.59 5.06 14.85; Si75 13.22 8.74 14.62; Si79 11.17 5.03 14.63; O80 12.65 8.52 16.11; O94 11.75 3.53 14.69; H96 11.72 8.22 16.18; O97 11.91 5.81 15.88; C98 11.91 5.61 17.19; C99 12.95 4.60 17.67; F100 13.30 4.82 18.94; F101 12.46 3.35 17.60; F102 14.05 4.66 16.91; C103 11.10 6.22 18.07; C104 10.02 7.12 17.70; C105 8.89 7.27 18.68; O106 10.00 7.73 16.62; H107 11.20 5.95 19.12; H108 8.23 8.07 18.38; H109 8.33 6.33 18.71; H110 9.28 7.44 19.69"}, "notes_on_the_results": {"doubts": ["The path's start lies 0.88 eV above the adsorbed complex. No path up to it was converged, so a higher saddle may lie there.", "By the path's end, O50–Si71 formed too. The equation doesn't show that, and the energies include it.", "In the adsorbed complex, from which the barrier counts, the gas is bonded to Si71 and not to the reacting site. In r²SCAN+rVV10 0.88 eV of that value is its move from there to the path's start."]}, "run_times": ["search for a molecule's low forms with the learned potential OrbMol-v2 (15 atoms): 101 s on 8 vCPUs (AMD EPYC).", "search for the step's paths with the learned potential PET-MAD and D3(BJ) (110 atoms): 3,994 s on 16 vCPUs (AMD EPYC).", "r²SCAN+rVV10 relaxation, with the learned potential PET-MAD choosing the steps, 12 runs (95 to 110 atoms): 61 to 187 s each on 16 vCPUs (AMD EPYC, AMD EPYC 9755, Intel Xeon, Intel Xeon 6975P-C).", "r²SCAN+rVV10 single point, with a search for lower electronic states, 15 runs (95 to 110 atoms): 67 to 226 s each on 16 vCPUs (AMD EPYC, AMD EPYC 9755, Intel Xeon, Intel Xeon 6975P-C).", "r²SCAN+rVV10 relaxation of a molecule in the DFT code, with the learned potential PET-MAD choosing the steps (15 atoms): 207 s on 8 vCPUs (Intel Xeon).", "r²SCAN+rVV10 single point of a molecule in the DFT code, with a search for lower electronic states (15 atoms): 65 s on 8 vCPUs (AMD EPYC).", "r²SCAN+rVV10 search for saddles and their ends in the DFT code, with the learned potential PET-MAD choosing the steps (110 atoms): 1,634 s on 16 vCPUs (Intel Xeon).", "rev-vdW-DF2 single point of a molecule in the DFT code, with a search for lower electronic states (15 atoms): 43 s on 8 vCPUs (Intel Xeon).", "RPBE single point of a molecule in the DFT code, with a search for lower electronic states (15 atoms): 17 s on 8 vCPUs (AMD EPYC).", "HSE06-D3(BJ) single point of a molecule in the DFT code, with a search for lower electronic states, 2 runs (15 atoms): 9 to 19 s each on one H200.", "ωB97M-V single point of a molecule in the DFT code, with a search for lower electronic states, 2 runs (15 atoms): 18 to 22 s each on one H200.", "rev-vdW-DF2 single point, with a search for lower electronic states, 4 runs (95 to 110 atoms): 76 to 103 s each on 16 vCPUs (AMD EPYC, AMD EPYC 9755, Intel Xeon 6975P-C).", "RPBE single point, with a search for lower electronic states, 4 runs (95 to 110 atoms): 34 to 64 s each on 16 vCPUs (AMD EPYC, AMD EPYC 9755, Intel Xeon 6975P-C).", "HSE06-D3(BJ) single point, with a search for lower electronic states, 2 runs (95 atoms): 13 to 17 s each on one H200.", "ωB97M-V single point, with a search for lower electronic states, 2 runs (95 atoms): 24 to 26 s each on one H200.", "rev-vdW-DF2 single points on 3 structures in the DFT code, with a search for lower electronic states (110 atoms): 375 s on 16 vCPUs (Intel Xeon).", "RPBE single points on 3 structures in the DFT code, with a search for lower electronic states (110 atoms): 86 s on 16 vCPUs (AMD EPYC).", "HSE06-D3(BJ) single points on 3 structures in the DFT code, with a search for lower electronic states (110 atoms): 45 s on one H100.", "ωB97M-V single points on 3 structures in the DFT code, with a search for lower electronic states (110 atoms): 97 s on one H100.", "r²SCAN+rVV10 force constants by finite differences in the DFT code, 5 runs (95 to 110 atoms): 422 to 1,214 s each on 16 vCPUs (AMD EPYC, AMD EPYC 9755).", "r²SCAN+rVV10 force constants by finite differences in the DFT code (15 atoms): 349 s on 8 vCPUs (Intel Xeon).", "HSE06-D3(BJ) single point, with a search for lower electronic states, 2 runs (110 atoms): 14 to 16 s each on one H100.", "ωB97M-V single point, with a search for lower electronic states, 2 runs (110 atoms): 32 to 42 s each on one H100.", "search for low forms with the learned potential PET-MAD and D3(BJ), 5 runs (95 to 110 atoms): 1,973 to 6,068 s each on 16 vCPUs (AMD EPYC).", "r²SCAN+rVV10 relaxation of a molecule in the DFT code, with the learned potential OrbMol-v2 choosing the steps (15 atoms): 47 s on 16 vCPUs (AMD EPYC).", "r²SCAN+rVV10 single point of a molecule in the DFT code, with a search for lower electronic states (15 atoms): 43 s on 16 vCPUs (AMD EPYC).", "rev-vdW-DF2 single point of a molecule in the DFT code, with a search for lower electronic states (15 atoms): 20 s on 16 vCPUs (AMD EPYC).", "RPBE single point of a molecule in the DFT code, with a search for lower electronic states (15 atoms): 10 s on 16 vCPUs (AMD EPYC)."]}